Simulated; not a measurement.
{"formula": "C8H14Cl2Cu2N4S2", "space_group": "P2_1/c", "property": "point defect", "of": {"defect": "H vacancy", "site_is_one_of": [["H", "4e", 0.0934, 0.634, 0.1566], ["H", "4e", 0.1761, 0.1688, 0.8947], ["H", "4e", 0.197, 0.1588, 0.7456], ["H", "4e", 0.2694, 0.5142, 0.1789], ["H", "4e", 0.2429, 0.6576, 0.818], ["H", "4e", 0.3813, 0.6407, 0.3128], ["H", "4e", 0.4722, 0.6914, 0.1025]]}, "method": {"name": "r²SCAN+rVV10 supercell at one k-point, searched from several starting structures in PBEsol, corrected for its size, and set against HSE06's band edges", "program": "VASP 6.6.1, with our DFT code for the band edges and the permittivity, and pydefect 0.10.1 for the correction"}, "notes": ["The remaining notes are on the crystal's structure and ground state.", "r²SCAN binds monovalent Cu in halides too weakly against divalent Cu and the metal, by 0.3 to 0.5 eV for each Cu atom in our tests against measurement. So it makes the real CuCl, CuBr and CuI unstable, and halides with less Cu too stable.", "r²SCAN+rVV10 puts Cu's and Ag's filled d levels too high, so such a compound's gap is typically 0.6 to 1.1 eV too narrow, and can close."], "caution": "Some of these results are doubtful; see the notes after them.", "values": {"stable_charges": null, "transition_levels": null, "formation_energy_with_fermi_level_at_valence_band_top_eV": null, "formation_energy_with_fermi_level_in_mid_gap_eV": null}, "structure": {"cell": {"a": 7.798, "b": 10.694, "c": 11.12, "beta": 129.25}, "sites": [["Cu", "4e", 0.1748, 0.0508, 0.1132], ["C", "4e", 0.2059, 0.506, 0.3394], ["C", "4e", 0.2402, 0.5774, 0.2413], ["C", "4e", 0.3569, 0.5863, 0.899], ["C", "4e", 0.4851, 0.6055, 0.057], ["N", "4e", 0.1844, 0.1156, 0.822], ["N", "4e", 0.3692, 0.0196, 0.3398], ["H", "4e", 0.0934, 0.634, 0.1566], ["H", "4e", 0.1761, 0.1688, 0.8947], ["H", "4e", 0.197, 0.1588, 0.7456], ["H", "4e", 0.2694, 0.5142, 0.1789], ["H", "4e", 0.2429, 0.6576, 0.818], ["H", "4e", 0.3813, 0.6407, 0.3128], ["H", "4e", 0.4722, 0.6914, 0.1025], ["S", "4e", 0.1914, 0.5846, 0.4666], ["Cl", "4e", 0.251, 0.24, 0.5947]], "relaxed_in": "r²SCAN+rVV10", "starting_structure": "a measured one from the Crystallography Open Database"}, "ground_state": {"method": "r²SCAN+rVV10", "program": "our DFT code", "energy_above_hull_meV_per_atom": 187, "magnetic_order": "none"}, "notes_on_the_results": {"notes": ["Charges from +3 to −1 were calculated, in a supercell of 128 atoms whose images lie 11.1 Å apart. There, at one mean-value k-point, away from Γ, VASP relaxed twelve defect structures with PBEsol, and then, with r²SCAN+rVV10, the best at each charge that the defect held. A relaxation stops, often at its first step in the second functional, once it is predicted to gain under 4 meV more in the first or 8 meV in the second, and that gain is counted. One that runs out of steps may have up to 50 meV left. The size correction (after Kumagai and Oba) uses a static permittivity of 4.0 to 5.3 by axis. Of the seven sites that H has, only three were calculated.", "The band edges are HSE06's, by our DFT code, 2.6 eV apart. Aligned by the mean electrostatic potential, HSE06's valence-band top lies 0.68 eV below r²SCAN+rVV10's, and its conduction-band bottom 0.37 eV above r²SCAN+rVV10's, whose gap is 1.54 eV with the supercell's settings. Unless it is said below, a deep level stays put while those edges move, so its depth changes by that edge's shift.", "The defect's levels aren't settled, since at a charge of +2 and 0 a run didn't finish or didn't settle.", "The study goes on without counting those runs of the defect, so none of the numbers below is settled. That leaves no calculated state at a charge of +2, though one there may be stable. It may lie far lower, so any formation energy below may be far too high, and any charge beyond those that were calculated is a guess. As the Fermi level rises through the gap, the defect's charge goes from +1 to −1. (+1/−1) lies 1.10 eV above the valence-band top and 1.48 eV below the conduction-band bottom. It takes more than one electron at once (negative U), and there the charge 0 lies 0.16 eV higher. But one of the defect's orbitals is on the border between those that move with their band edge and those that don't, which leaves its donor level (between 1.48 and 2.00 eV below the conduction-band bottom), its acceptor level (between 1.10 and 1.62 eV above the valence-band top) and its formation energy unsettled.", "At a charge of +1, one H atom nearby moves 2.1 Å, into the empty site (so that the vacancy is then on that atom's site), and then has 1 C at 1.10 Å, and one C and one S have formed a bond of 1.87 Å. At a charge of −1, one H atom nearby moves 1.6 Å, into the empty site (so that the vacancy is then on that atom's site), and then has 1 C at 1.09 Å.", "Formation energy, not settled: 1.56 eV with the Fermi level in mid-gap (0.65 eV at the valence-band top and 0.27 eV at the conduction-band bottom), with a chemical potential, counted from the element at 0 K, of −0.41 eV for H, in equilibrium with solid NH₃ from the Materials Project, solid CuS from our own calculations, solid Cu₃S₂ (structure by analogy) and solid (NH₄)₂S from OQMD. By these energies the crystal can't form from Cl₂, H₂ and N₂ at 1000 K and 1 bar (−1.20 eV for Cl, −0.71 eV for H and −1.03 eV for N), so, of the growths that its competing phases allow, the one that needs the least of those gases is taken, whether or not it is the best. These energies put the crystal 187 meV per atom above its competing phases of other formulas, so it is taken as level with them, which narrows the chemical potentials' range or fixes them.", "At a charge of +1 the defect can capture an electron from the conduction-band bottom, which frees 1.32 eV. Its luminescence isn't settled, since its level (+1/0) turns on whether one of its orbitals moves with a band edge, which is in doubt, so these numbers are only for information. The atoms then move, by 8.8 amu^½ Å in mass-weighted distance, and give 1.18 eV to phonons, so the emission peaks at 0.14 eV. Of that relaxation, 0.08 eV is the correction for the cell's size, mostly for the ions' polarisation beyond it. The motion and its forces are only those within the cell. By the forces that set off that motion, the phonons' mean energy is 55 meV, and so the Huang–Rhys factor is 21. That makes the band 0.60 eV wide at half its height in the cold, and 0.68 eV at 300 K. The two states' parabolas cross 0.00 eV up, which is the classical barrier to capture without light. Any error in HSE06's gap passes into these energies. This capture is at the level (+1/0), 1.26 eV above the valence-band top and 1.32 eV below the conduction-band bottom. That isn't among the levels above, since the state at a charge of 0 misses being stable by 0.16 eV where it comes nearest. In that state, with one unpaired electron and 50% of the atoms' spin on one C and one S, one H atom nearby moves 1.8 Å, into the empty site (so that the vacancy is then on that atom's site), and then has 1 C at 1.09 Å.", "At a charge of +2 and 0 at least one starting structure didn't settle, or rearranged the whole cell, and is left out. It didn't settle on every site, so a lower one may have been missed.", "At a charge of +1 and −1 the vacancy has moved from the site that is named to a neighbouring one, which may be of another kind. Only the nearest neighbours are listed, so longer bonds may be left out."], "on_the_method": {"known_error": "This sort of defect wasn't checked systematically, but donors' levels deeper than 0.1 eV were 0.4 eV from measured ones on average, and anion vacancies' 0.6 eV; formation energies were 0.5 eV off for Schottky and Frenkel pairs, nearly all in halides, and a like calculation of neutral oxygen vacancies was 0.8 eV off."}}, "run_times": {"this_property": ["Our DFT code, r²SCAN single point, 2 runs (64 atoms): 10 s (16 k-points) and 16 s (60 k-points) on 16 vCPUs (AMD EPYC).", "Our DFT code, r²SCAN single point with band energies, 4 runs (64 atoms): from 13 s (36 k-points, bands at 4 k-points) to 29 s (16 k-points, bands at 64 k-points) on 16 vCPUs, summing to 87 s.", "Our DFT code, HSE06 single point with band energies (64 atoms, 16 k-points, bands at 4 k-points): 3.2 min on 32 vCPUs (AMD EPYC).", "Our DFT code, r²SCAN DFPT Γ-point phonons, permittivity and Born charges with their ground state (64 atoms, 24 k-points, further k-points of its own for the field's response): 3.6 min on 16 vCPUs (AMD EPYC).", "pydefect, finite-size charge corrections, 10 runs: 2 to 3 s each on 4 vCPUs (AMD EPYC), summing to 23 s.", "Its runs, timed or not, include those on the perfect crystal, and any on an element, but not those behind its hull of competing phases."]}}